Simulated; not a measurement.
{"formula": "Ag2InAl2", "space_group": "P4/mbm", "property": "optical response and colour of a metal", "method": {"name": "r²SCAN", "program": "dft", "known_error": "In our tests on 21 metals, its reflectance near 633 nm missed the measured one by 4 percentage points in the median, but by 19 to 28 in copper, TiN and AuAl₂, and in an earlier test by 38 in VN."}, "notes": ["The spectrum is that of independent particles, without local fields or spin–orbit coupling. The free electrons' damping isn't calculated, but taken as 0.1 eV. The transitions between bands are smeared by 0.1 eV, and their lifetimes, which would smooth peaks and dips, are left out.", "A reflectance is a flat surface's at normal incidence, and the colour is that of its mirror reflection in daylight. They and ε are means over polarisations. The film is free-standing and has that mean ε, and the sunlight is AM1.5G. The sphere is far smaller than the wavelength, and a value for a range is a mean over photon energy.", "r²SCAN puts the filled d bands of Ag too high, so any transitions from them begin too low, in a true metal by some tenths of an eV.", "The lowest plasmon is taken as the first energy at which ε₁ rises through zero with an ε₂ under 2, or under 5 if that zero is sharp. The strongest peak of energy loss can lie far higher. Over 8 eV ε₁ often grazes zero, so the plasmon can be many eV wide, and another zero could have counted. Its energy hasn't been tested against measurement."], "values": {"unscreened_plasma_energy_of_free_electrons_eV": 6.47, "polarisation_of_plasmon_and_onset": "none, as they are those of the mean ε", "lowest_plasmon_eV": 12.52, "interband_onset_eV": null, "reflectance_percent": {"450 nm": 80, "550 nm": 81, "633 nm": 80, "650 nm": 79}, "permittivity_at_633_nm": {"ε1": -31, "ε2": 31}, "interband_ε2": {"0.5 eV": 67, "0.75 eV": 61, "1 eV": 78, "1.25 eV": 71, "1.5 eV": 54, "2 eV": 28, "3 eV": 8.4, "5 eV": 2.2}, "plasmonic_quality_−ε1/ε2_at_633_nm": 0.99, "colour_CIELAB": {"L*": 92, "a*": -1, "b*": 0, "C*": 1}, "sunlight_absorbed_by_an_opaque_piece_percent": 21, "daylight_through_a_10_nm_film_percent": 13, "width_of_hyperbolic_range_eV": 0.0, "absorption_of_a_small_sphere_in_water_um2_per_um3": {"400 to 700 nm": 7.2, "700 to 1350 nm": 1.9}, "mean_interband_ε2_from_800_to_2500_nm": 67}, "structure": {"cell": {"a": 8.193, "c": 2.815}, "sites": [["Ag", "4g", 0.1728, 0.6728, 0], ["In", "2a", 0, 0, 0], ["Al", "4h", 0.3773, 0.8773, 0.5]], "relaxed_in": "r²SCAN", "starting_structure": "a calculated one from the Alexandria database"}, "ground_state": {"method": "r²SCAN", "program": "dft", "energy_above_hull_meV_per_atom": 111, "magnetic_order": "none"}, "notes_on_the_results": {"notes": ["With the transitions between bands, the lowest plasmon lies at 12.52 eV, where the mean ε₁ rises through zero and ε₂, with the free electrons' part, is 0.86.", "Up to 8 eV, the mean ε₂ of the transitions between bands has a local peak of 78 at 1.0 eV. It is already over 1 at 0.3 eV, the lowest energy that is looked at, so no onset is given. A clear window, in which it stays under 1 just above the plasmon, is looked for only where the plasmon lies under 5 eV.", "At 633 nm, depending on the polarisation, it reflects 80% across c and 78% along c, a contrast of 2 points.", "The absorption of a small sphere of it in water has no strong, clear peak between 0.5 and 5 eV, but rises to 205 μm² per μm³ by 5 eV. The sphere's plasmon needs ε₁ near −3.5 and a small ε₂."]}, "run_times": {"this_property": ["r²SCAN single point with independent-particle optics (10 atoms, 324 k-points, 116 bands, k·p interpolation between the k-points): 3.0 min on 4 vCPUs (Intel Xeon)."]}}